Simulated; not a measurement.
{"formula": "Li2MoO4", "space_group": "R-3", "property": "the electronic and static permittivities, Born charges and optical vibrations at Γ", "method": {"name": "the dielectric response, starting from the crystal as relaxed in r²SCAN0", "program": "our DFT code", "run_in": "r²SCAN0", "as_run": ["Our DFT code calculated the response to a field and the vibrations at Γ by perturbation theory in r²SCAN0, for the relaxed crystal. The force constants come from a coarser k-mesh than usual, and are corrected by the change that r²SCAN shows between the two."], "by_quantity": ["birefringence: r²SCAN0, of the electrons alone, at long wavelengths; in size", "refractive index: r²SCAN0, of the electrons alone, at long wavelengths"], "in_general": "Perturbation theory gives the electronic permittivity and, except in most magnets, the Born charges. Where it can't take the ground state's functional, another stands in. Harmonic vibrations give the ions' part. Against measurements, r²SCAN's electronic permittivity was typically 5% off (HSE06's 2%), at worst 31% high or 66% low, and the top frequency 3%. Across 120 crystals, r²SCAN's static permittivity was typically 4% off below 20, and 21% above. Our DFT code gives the electrons' response and force constants. A repeat uses VASP. Our own scripts take slopes where runs give only forces or Berry phases, impose symmetry and sum rules, find the modes, and apply Gonze and Lee's formulas."}, "notes": ["Our DFT code calculated the response to a field and the vibrations at Γ by perturbation theory in r²SCAN0, for the relaxed crystal. The force constants come from a coarser k-mesh than usual, and are corrected by the change that r²SCAN shows between the two."], "structure": {"cell": {"a": 14.23, "c": 9.482}, "sites": [["Li", "18f", 0.0187, 0.2113, 0.4136], ["Li", "18f", 0.0227, 0.2136, 0.0851], ["Mo", "18f", 0.0191, 0.2149, 0.7493], ["O", "18f", 0.0015, 0.3278, 0.748], ["O", "18f", 0.0869, 0.2134, 0.596], ["O", "18f", 0.0889, 0.2151, 0.902], ["O", "18f", 0.099, 0.2088, 0.2497]], "relaxed_in": "r²SCAN0", "starting_structure": "a measured one from the Crystallography Open Database"}, "values": {"electronic_permittivity": 2.65, "static_permittivity": 5.2, "refractive_index": 1.628, "birefringence": 0.005, "lowest_optical_vibration_at_Γ_in_cm⁻¹": 58, "highest_vibration_at_Γ_without_the_longitudinal_shift_in_cm⁻¹": 975, "highest_vibration_at_Γ_with_the_longitudinal_shift_in_cm⁻¹": 981}, "notes_on_the_results": {"notes": ["Electronic permittivity ε∞, with the ions held: 2.65 in the plane of a and b and 2.66 along c, with a mean of 2.65. Well below the gap and above the vibrations, the mean gives a refractive index of 1.628, and the birefringence is 0.005, with the higher index for a field along c.", "Born charges in e, as means over directions, with their range over an element's sites: Li +1.16 to +1.17, Mo +3.98, O −1.59 to −1.55.", "Static permittivity, with the ions free and the cell held: 5.08 in the plane of a and b and 5.34 along c, with a mean of 5.17. Of the 2.52 that the ions add to the mean, 0.50 comes from the vibration at 445 cm⁻¹ (kinetic energy 60% Li and 39% O) and 0.40 from that at 860 cm⁻¹ (79% O and 20% Mo). The lowest vibration that adds 0.1 or more is at 320 cm⁻¹ (68% O and 23% Li), and adds 0.14. The polar vibrations' mean frequency, weighted by what each adds and taken over inverse squares, is 422 cm⁻¹. That leaves out those under 178 cm⁻¹, which together add only 0.10.", "Optical vibrations at Γ, without the longitudinal shift, run from 58 to 975 cm⁻¹, and number 123. The lowest one's kinetic energy is 50% Mo and 46% O, and the highest one's 98% O. With the field that a long polar wave brings, the highest frequency in any direction is 981 cm⁻¹, and that vibration's kinetic energy is 83% O and 15% Mo."]}, "run_times": {"this_calculation": ["Our DFT code, r²SCAN0 DFPT Γ-point phonons with their ground state (42 atoms, 2×2×2 k-mesh): 44 min on 32 vCPUs (AMD EPYC).", "Our DFT code, r²SCAN DFPT Γ-point phonons with their ground state, 2 runs (42 atoms): 1.7 min (2×2×2 k-mesh) and 2.0 min (3×3×3 k-mesh) on 16 vCPUs (Intel Xeon).", "Our DFT code, r²SCAN0 single point (42 atoms, 4 k-points): 22 s on 16 vCPUs (Intel Xeon).", "Our DFT code, r²SCAN0 DFPT permittivity and Born charges with their ground state (42 atoms, 4 k-points): 4.9 min on 16 vCPUs (AMD EPYC).", "Together these used 26 vCPU-hours."]}}